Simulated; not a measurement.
{"formula": "Ca8In2Sn", "space_group": "C2/m", "property": "Mössbauer parameters", "of": {"nucleus": "119Sn"}, "method": {"name": "r²SCAN", "program": "dft", "known_error": "These runs use the DFT code's usual PAW data, as the ground state did."}, "notes": ["The parameters are for atoms at rest. Velocities are for the γ ray of 23.87 keV. The splitting has the sign of eQVzz, for the excited level's tabulated quadrupole moment Q of −132 mb (Stone, IAEA, INDC(NDS)-0833, 2021).", "The hyperfine field rests on the calculated magnetic order, leaves out its orbital and dipolar parts, and isn't given as a value. At Sb in Pd₂MnSb it was 15% too large (Phys. Rev. C 13, OSTI 7362589).", "The isomer shift is against CaSnO₃ or SnO₂, from the density at the nucleus by a straight line that is fitted to the measured shifts of 27 sites. How well it ranks similar crystals hasn't been tested.", "Spin–orbit coupling is left out, which can move the gradients at and beside In and Sn. In our tests it moved some heavy elements' by next to nothing, and Bi's in Bi₂Se₃ by over half.", "The gradients are those of the magnetic state, whose order, uneven filling of the orbitals or slight distortion can give a site a gradient or an asymmetry that the structure's symmetry forbids."], "caution": "The crystal's structure or ground state is in some doubt; see the notes after the results.", "values": {"sites": {"Sn": {"isomer_shift_mm_per_s": 1.9, "quadrupole_splitting_mm_per_s": 0.71, "Vzz_1e21_V_per_m2": -8.07, "asymmetry": 0.6, "Vzz_axis": "at 41° to its shortest bond (to Ca)", "contact_hyperfine_field_T": null}}}, "structure": {"cell": {"a": 18.838, "b": 5.443, "c": 7.688, "beta": 111.59}, "sites": [["Ca", "4i", 0.099, 0, 0.4442], ["Ca", "4i", 0.1656, 0, 0.9477], ["Ca", "4i", 0.3007, 0, 0.7084], ["Ca", "4i", 0.4768, 0, 0.2216], ["In", "4i", 0.3218, 0, 0.312], ["Sn", "2a", 0, 0, 0]], "relaxed_in": "r²SCAN", "starting_structure": "a calculated one from the Alexandria database"}, "ground_state": {"method": "r²SCAN", "program": "dft", "energy_above_hull_meV_per_atom": 28, "magnetic_order": "ferromagnetic", "kind_of_order_is_decided_in_this_method": false}, "notes_on_the_results": {"notes": ["At Sn the calculation gives a contact hyperfine field of +12.7 T, counted as positive along the crystal's net spin moment.", "By Löwdin's projections in the DFT code, Sn's valence shell holds 1.47 s and 3.65 p electrons, of which the p orbital along the axis of Vzz holds 1.25 electrons, and the two across it 1.20 each on average. These counts move charge from anions to cations, so they compare only between sites with like neighbours, and to about 0.03 electron. In our tests an imbalance of under 0.2 electron followed the gradient poorly. In a few test crystals an s electron was worth about +3.6 mm/s of shift, and a p electron −0.4.", "The remaining notes are on the crystal's structure and ground state.", "The magnetic order is undecided, since a rougher run with opposed spins, which are slight within the atomic spheres, ended near or below parallel spins and wasn't followed up. DFT often gives a metal weak moments that the real one lacks, so this one's may not be real."]}, "run_times": {"this_property": ["r²SCAN single point with electric field gradients (11 atoms, 540 k-points, spin-polarised): 81 s on 16 vCPUs (Intel Xeon).", "r²SCAN single point with electric field gradients on a coarser k-mesh as a check (11 atoms, 243 k-points, spin-polarised): 45 s on 16 vCPUs (Intel Xeon).", "r²SCAN single point, 2 runs (11 atoms, 243 k-points, spin-polarised): 70 s to 2.2 min each on 16 vCPUs (AMD EPYC).", "Together these used 88 vCPU-minutes."]}}